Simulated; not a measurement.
{"formula": "V3O5F", "space_group": "P2_1", "property": "relaxed structure and formation energy", "method": {"name": "r²SCAN+U (U = 1 eV on V)", "program": "dft", "known_error": "On oxides and halides with a U in our tests, it missed measured formation enthalpies by 0.03 eV per atom and volumes by 1% on average. Its competing phases and elements may have used any of our builds. Put on one zero, their energies agreed within 0.13 meV per atom in nine of ten, but about one magnetic run in fifty ended in another state."}, "notes": ["A learned potential took the relaxation's first steps, and DFT finished it. No distortion of lower symmetry was looked for, except any that an order of spins or orbitals brings, so the crystal may be unstable against one.", "The hull is built from a list of measured and predicted phases of these elements, in the same method. Most of those were relaxed by a learned potential and then loosely by DFT, which in a few left the potential's cell as it was.", "The energies of the metals with a U, and of O₂, F₂ and Cl₂, each have a shift that is fitted to measured formation enthalpies.", "In our tests on fluorides of Cr and Co, the method favoured the metal's higher valence by about 0.2 eV per metal atom, which bears on the energy above the hull.", "A label such as V1 counts that element's sites, in the structure's order.", "The formation energy is relative to V's fitted energy, O₂'s fitted energy and F₂'s fitted energy.", "r²SCAN+U can choose the wrong magnetic order, or give one to a crystal that really has none."], "caution": "Some of these results are doubtful; see the notes after them.", "values": {"formation_energy_eV_per_atom": -2.598, "energy_above_hull_meV_per_atom": 11, "band_gap_eV": 0.0, "states_at_fermi_level_per_eV_per_atom": 0.03, "unenhanced_sommerfeld_coefficient_mJ_per_K2_per_mol_of_atoms": 0.07, "density_g_per_cm3": 4.54, "volume_Å3_per_atom": 10.22, "magnetic_order": "ferromagnetic", "kind_of_order_is_decided_in_this_method": true, "net_moment_μB_per_formula_unit": 4.0, "dimensions_of_bonding": 3, "is_polar": true, "nearest_neighbours_Å": {"V–O": 1.73, "V–F": 2.05}, "neighbours": {"V1 and V2": "5 O at 1.73 to 2.02 Å and 1 F at 2.09 to 2.10 Å [VO₅F octahedron, uneven bonds, angles 79 to 101°]", "V3": "5 O at 1.93 to 2.07 Å and 1 F at 2.05 Å [VO₅F octahedron, angles 79 to 101°]", "O1, O3 and O4": "3 V at 1.84 to 1.99 Å", "O2": "3 V (1 at 1.73, 1 at 1.97 and 1 at 2.01 Å)", "O5": "3 V (1 at 1.80, 1 at 2.02 and 1 at 2.07 Å)", "F": "3 V (1 at 2.05, 1 at 2.09 and 1 at 2.10 Å)"}, "shortest_distances_of_other_pairs_Å": {"V–V": 2.89}, "lowest_mixture_of_other_formulas": [{"formula": "V2O3F", "space_group": "Imma", "share_of_atoms": 0.667, "formation_energy_eV_per_atom": -2.67, "structure_is_from": "the Materials Project"}, {"formula": "VO2", "space_group": "P2_1/c", "share_of_atoms": 0.333, "formation_energy_eV_per_atom": -2.465, "structure_is_from": "our own calculations"}], "energy_above_that_mixture_meV_per_atom": 4}, "structure": {"cell": {"a": 5.436, "b": 4.513, "c": 7.51, "beta": 92.79}, "sites": [["V", "2a", 0.0704, 0, 0.3377], ["V", "2a", 0.2502, 0.4624, 0.9794], ["V", "2a", 0.4133, 0.9526, 0.6612], ["O", "2a", 0.0539, 0.1648, 0.1048], ["O", "2a", 0.1142, 0.7556, 0.56], ["O", "2a", 0.2074, 0.2638, 0.7669], ["O", "2a", 0.3815, 0.1428, 0.4284], ["O", "2a", 0.4498, 0.7556, 0.9098], ["F", "2a", 0.277, 0.6584, 0.2325]], "relaxed_in": "r²SCAN+U (U = 1 eV on V)", "before_relaxation": {"source": "a calculated one from the Materials Project", "space_group": "P2_1", "cell": {"a": 5.426, "b": 4.587, "c": 7.366, "beta": 96.21}, "sites": [["V", "2a", 0.0816, 0, 0.3345], ["V", "2a", 0.2497, 0.4607, 0.9788], ["V", "2a", 0.398, 0.9576, 0.658], ["O", "2a", 0.0466, 0.1777, 0.0957], ["O", "2a", 0.114, 0.7695, 0.5648], ["O", "2a", 0.2156, 0.2691, 0.7631], ["O", "2a", 0.3899, 0.1714, 0.4347], ["O", "2a", 0.4563, 0.7826, 0.8971], ["F", "2a", 0.2843, 0.6741, 0.2312]]}}, "notes_on_the_results": {"notes": ["The states at the Fermi level are averaged over about 0.1 eV. Its bands overlap so little that this average may be what gives it most of them, so they and the Sommerfeld coefficient are only rough.", "Through its 5 O and 1 F, each V shares edges with 2 V, and corners with 8 V (V–O/F–V 123 to 135°).", "The crystal lies 11 meV per atom above another structure of this formula, one from the Materials Project in space group Pmn2_1. That structure has a formation energy of −2.609 eV per atom and 10.2 Å³ per atom, and is listed with 18 atoms in its primitive cell. On its own mesh of k-points, that structure's gap is 0.3 eV in r²SCAN+U (a full calculation may find another magnetic order, and a gap that differs by about 1 eV).", "Occupations of the d shells' natural orbitals, out of 1 for each spin, with U = 1 eV on V: V1, majority 0.96, 0.35, 0.33, 0.30, 0.26 and minority 0.28, 0.27, 0.16 × 2, 0.09; V2, majority 0.97, 0.37, 0.29, 0.28, 0.24 and minority 0.29, 0.26, 0.18, 0.16, 0.09; V3, majority 0.97, 0.89, 0.31, 0.21, 0.17 and minority 0.23, 0.19, 0.11, 0.08, 0.06.", "The electrons with a U may settle in several states, and this is the lowest that a search found in this cell.", "Any gap is under 0.05 eV, as the valence and conduction bands touch or nearly do.", "The crystal comes out as a metal with its U, which suits insulators: a U favours moments, and an order of charges or orbitals that would open a gap can be missed."]}, "run_times": {"relaxation_and_ground_state": ["The learned potential PET-OMat, first guess at the structure, which DFT may not use (18 atoms): 12 s on 4 vCPUs (AMD EPYC).", "r²SCAN+U single point, 5 runs (18 atoms): from 13 s (24 k-points, spin-polarised, light settings) to 36 s (48 k-points, spin-polarised) on 4 vCPUs (Intel Xeon), summing to 2.1 min.", "r²SCAN+U single point, 50 runs (spin-polarised): from 17 s (18 atoms, 144 k-points, light settings) to 2.1 min (18 atoms, 480 k-points) on 16 vCPUs, summing to 33 min.", "r²SCAN+U search for the lowest filling of the orbitals, 2 runs (18 atoms, 18 k-points, spin-polarised, light settings): 31 s to 2.0 min each on 4 vCPUs.", "r²SCAN+U relaxation, 15 runs (spin-polarised): from 21 s (18 atoms, 96 k-points, 2 steps) to 5.4 min (18 atoms, 480 k-points, 10 steps) on 16 vCPUs, summing to 24 min.", "r²SCAN+U single point, 6 runs (spin-polarised): from 60 s (18 atoms, 192 k-points) to 4.2 min (18 atoms, 150 k-points, light settings) on 16 vCPUs (AMD EPYC), summing to 12 min.", "r²SCAN+U single point with band energies, 3 runs (18 atoms, 480 k-points, spin-polarised): from 37 s (bands at 6 k-points) to 71 s (bands at 346 k-points) on 16 vCPUs (AMD EPYC), summing to 2.5 min.", "Together these used 19 vCPU-hours."]}}